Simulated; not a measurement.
{"formula": "Sr3B6O11F2", "space_group": "P2_1", "property": "Seebeck coefficient against doping and temperature", "of": {"carriers": "electrons"}, "method": {"name": "Boltzmann equation at a constant relaxation time, on r²SCAN's bands with spin–orbit coupling", "program": "The DFT code and BoltzTraP2 26.3.1", "known_error": "In our only tests with gaps over 1 eV in r²SCAN, on three oxides and TiCoSb, whose gaps reach 2.2 eV, it fell short of all 14 measured coefficients, typically by a third. Our checks add no k-points between the lines that a note describes, so a value can occasionally be off by several times what they show, above all where many bands cross near an edge, as in a supercell."}, "notes": ["Each mass is that of one parabolic band with as many electrons and the same conductivity or Seebeck coefficient.", "The values without an axis are for grains of all orientations side by side. In so low a symmetry the axes are the conductivity's principal ones, which are found anew at each doping and temperature.", "While one sign of carrier conducts, the coefficient depends on how the relaxation time changes with energy, and not on its length. The second set of values has scattering in proportion to the density of states, which in doped crystals missed measurements by more, nearly always falling short, and sometimes had the wrong sign.", "The highest power factor is sought among the dopings of 10¹⁷ to 10²¹ per cm³ that give the coefficient the carriers' own sign, and leave the Fermi level within 0.5 eV of the gap.", "Doping only moves the Fermi level in the static crystal's bands, which is crude at 10²¹ per cm³. Phonon drag and polarons are left out, and whether the crystal can be so doped or so heated isn't calculated.", "The remaining notes are on the crystal's structure and ground state.", "The gap in r²SCAN is typically 20 to 30% too narrow, by our tests."], "caution": "Some of these results are doubtful; see the notes after them.", "values": {"net_doping_per_cm3": [1e+18, 1e+19, 1e+20, 1e+21], "seebeck_coefficient_microvolt_per_K": {"300 K": [-431, -238, -83, null], "600 K": [-522, -326, -146, -39], "900 K": [-576, -378, -191, -53]}, "seebeck_coefficient_with_scattering_by_density_of_states_microvolt_per_K": {"300 K": [-385, -196, -55, null], "600 K": [-473, -277, -103, -10], "900 K": [-523, -326, -141, -12]}, "seebeck_coefficient_by_axis_microvolt_per_K": {"best conducting": {"300 K": [-432, -239, -84, null], "600 K": [-524, -327, -148, -42], "900 K": [-578, -381, -194, -57]}, "second": {"300 K": [-431, -238, -82, null], "600 K": [-521, -324, -144, -35], "900 K": [-574, -376, -188, -49]}, "third": {"300 K": [-431, -238, -83, null], "600 K": [-521, -324, -144, -37], "900 K": [-574, -376, -189, -52]}}, "conductivity_over_relaxation_time_1e18_per_ohm_m_s": {"300 K": [0.045, 0.45, 4.3, null], "600 K": [0.043, 0.43, 4.1, 32], "900 K": [0.041, 0.41, 4.0, 31]}, "conductivity_over_relaxation_time_by_axis_1e18_per_ohm_m_s": {"best conducting": {"300 K": [0.051, 0.51, 4.9, null], "600 K": [0.05, 0.5, 4.8, 40], "900 K": [0.048, 0.48, 4.7, 38]}, "second": {"300 K": [0.043, 0.42, 4.0, null], "600 K": [0.041, 0.41, 3.9, 29], "900 K": [0.039, 0.38, 3.7, 27]}, "third": {"300 K": [0.04, 0.4, 3.8, null], "600 K": [0.038, 0.38, 3.7, 28], "900 K": [0.036, 0.36, 3.5, 26]}}, "fermi_level_above_the_conduction_band_bottom_eV": {"300 K": [-0.06, 0.0, 0.12, null], "600 K": [-0.18, -0.06, 0.1, 0.49], "900 K": [-0.33, -0.14, 0.07, 0.48]}, "conductivity_mass_in_electron_masses": {"300 K": [0.63, 0.63, 0.66, null], "600 K": [0.66, 0.66, 0.68, 0.88], "900 K": [0.69, 0.69, 0.71, 0.92]}, "seebeck_mass_in_electron_masses": {"300 K": [0.62, 0.62, 0.63, null], "600 K": [0.62, 0.62, 0.63, 0.65], "900 K": [0.63, 0.63, 0.64, 0.6]}, "highest_power_factor_over_relaxation_time_1e10_W_per_m_K2_s": {"300 K": 3.2, "600 K": 8.8, "900 K": 15}, "doping_at_that_power_factor_per_cm3": {"300 K": 4e+19, "600 K": 1e+20, "900 K": 2e+20}, "seebeck_coefficient_at_that_power_factor_microvolt_per_K": {"300 K": -131, "600 K": -138, "900 K": -142}, "gap_of_these_bands_eV": 6.08}, "structure": {"cell": {"a": 6.386, "b": 8.251, "c": 9.391, "beta": 101.55}, "sites": [["Sr", "2a", 0.0192, 0, 0.2369], ["Sr", "2a", 0.4354, 0.6391, 0.4683], ["Sr", "2a", 0.4536, 0.1555, 0.9474], ["B", "2a", 0.0094, 0.3154, 0.4439], ["B", "2a", 0.0698, 0.6382, 0.1436], ["B", "2a", 0.1044, 0.8607, 0.9369], ["B", "2a", 0.1078, 0.0988, 0.6272], ["B", "2a", 0.27, 0.3782, 0.2101], ["B", "2a", 0.3289, 0.8543, 0.7334], ["O", "2a", 0.0135, 0.1935, 0.7277], ["O", "2a", 0.0518, 0.4772, 0.4487], ["O", "2a", 0.0779, 0.0367, 0.9571], ["O", "2a", 0.0881, 0.292, 0.1628], ["O", "2a", 0.136, 0.7843, 0.079], ["O", "2a", 0.1622, 0.2111, 0.5148], ["O", "2a", 0.1809, 0.7518, 0.6281], ["O", "2a", 0.2726, 0.5435, 0.2003], ["O", "2a", 0.2959, 0.8265, 0.8785], ["O", "2a", 0.3075, 0.0237, 0.692], ["O", "2a", 0.4518, 0.295, 0.2727], ["F", "2a", 0.3357, 0.4404, 0.9021], ["F", "2a", 0.3722, 0.9209, 0.3884]], "relaxed_in": "r²SCAN", "starting_structure": "a measured one from the Crystallography Open Database"}, "ground_state": {"method": "r²SCAN", "program": "dft", "energy_above_hull_meV_per_atom": 0, "magnetic_order": "none"}, "notes_on_the_results": {"notes": ["The bands have a gap of 6.08 eV, against a gap of 6.08 eV without spin–orbit coupling.", "Within 0.3 eV of their bottom, the conduction bands have minima at Γ (one valley).", "The sums count the calculated bands' states within 1.2 eV of the band edges, with BoltzTraP2's limit on the Fermi function's argument (fd._FD_XMAX) set to 60. For the second set, our script finds the mean squared velocity at each energy in bins of 0.005 meV, on up to eight randomly shifted k-meshes.", "BoltzTraP2 interpolated the bands from 289 k-points that symmetry leaves distinct, and misses further points near the edges by about 1 meV. The crystal's lattice planes lie up to 9.2 Å apart, so each k-point near a band edge was put on a line of 12 across the zone, at right angles to those planes. As a check, the sums were repeated with lines of half as many, and with a Fourier series that is smoother from one line to the next, each time with other random shifts. That changes the given tables of Seebeck coefficients and conductivities by 4% or less, with a coefficient's size taken as at least 86 μV/K and at most 500.", "A null Seebeck coefficient at one doping is where the Fermi level would lie over 0.5 eV beyond the gap, which wasn't calculated."]}, "run_times": {"this_property": ["r²SCAN+SOC single point with band energies, 3 runs (44 atoms, 24 k-points): from 34 s (bands at 5 k-points) to 2.6 min (bands at 64 k-points) on 16 vCPUs (AMD EPYC), summing to 4.9 min.", "r²SCAN+SOC single point with band energies, 2 runs (44 atoms, 24 k-points, bands at 109 k-points): 4.1 to 7.5 min each on 16 vCPUs (Intel Xeon).", "BoltzTraP2, band interpolation and Boltzmann transport, 3 runs (44 atoms, 36 bands): from 42 s to 45 s (both of those: 289 irreducible k-points) on 4 vCPUs (AMD EPYC), summing to 2.2 min.", "BoltzTraP2, band interpolation and search for valleys (44 atoms, 36 bands, 77 irreducible k-points): 2 s on 4 vCPUs (Intel Xeon).", "Together these used 4.5 vCPU-hours."]}}